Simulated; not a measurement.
{"formula": "Al2Se2IBr", "space_group": "Cm", "property": "relaxed structure and formation energy", "method": {"name": "r²SCAN+rVV10", "program": "dft", "known_error": "On crystals of molecules or chains in our tests, it missed measured formation enthalpies by 0.07 eV per atom and volumes by 3% on average. Its competing phases and elements may have used any of our builds. Put on one zero, their energies agreed within 0.13 meV per atom in nine of ten, but about one magnetic run in fifty ended in another state."}, "notes": ["A learned potential took the relaxation's first steps, and DFT finished it. No distortion of lower symmetry was looked for, except any that an order of spins or orbitals brings, so the crystal may be unstable against one.", "The values with spin–orbit coupling rest on a further run, with no atom moved. All the others leave it out.", "The hull is built from a list of measured and predicted phases of these elements, in the same method. Most of those were relaxed by a learned potential and then loosely by DFT, which in a few left the potential's cell as it was.", "A label such as Al1 counts that element's sites, in the structure's order.", "Our list of phases has no other structure of this formula, so none was compared.", "The gap in r²SCAN+rVV10 is typically 20 to 30% too narrow, by our tests.", "With spin–orbit coupling a gap in r²SCAN+rVV10 is usually too narrow, so it needn't be nearer the real one than the gap without."], "values": {"formation_energy_eV_per_atom": -0.998, "energy_above_hull_meV_per_atom": 21, "cohesive_energy_eV_per_atom": 3.64, "band_gap_eV": 2.34, "gap_is_direct": true, "least_direct_gap_eV": 2.34, "density_g_per_cm3": 3.82, "volume_Å3_per_atom": 30.31, "magnetic_order": "none", "formation_energy_with_spin_orbit_eV_per_atom": -0.992, "band_gap_with_spin_orbit_eV": 2.24, "least_direct_gap_with_spin_orbit_eV": 2.24, "dimensions_of_bonding": 1, "is_polar": true, "nearest_neighbours_Å": {"Al–Br": 2.26, "Al–Se": 2.44, "Al–I": 2.47}, "neighbours": {"Al1": "1 Br at 2.26 Å and 3 Se (2 at 2.44 and 1 at 2.46 Å) [AlBrSe₃ tetrahedron, angles 99 to 117°]", "Al2": "3 Se (2 at 2.44 and 1 at 2.45 Å) and 1 I at 2.47 Å [AlSe₃I tetrahedron, angles 99 to 117°]", "Se1": "3 Al (2 at 2.44 and 1 at 2.45 Å)", "Se2": "3 Al (2 at 2.44 and 1 at 2.46 Å)", "I": "1 Al at 2.47 Å", "Br": "1 Al at 2.26 Å"}, "shortest_distances_of_other_pairs_Å": {"Al–Al": 3.17}, "lowest_mixture_of_other_formulas": [{"formula": "AlSeBr", "space_group": "Pnma", "share_of_atoms": 0.5, "formation_energy_eV_per_atom": -1.13, "structure_is_from": "our own calculations"}, {"formula": "AlSeI", "space_group": "I4_1/a", "share_of_atoms": 0.5, "formation_energy_eV_per_atom": -0.908, "structure_is_by_analogy": true}], "energy_above_that_mixture_meV_per_atom": 21}, "structure": {"cell": {"a": 14.774, "b": 3.866, "c": 7.042, "beta": 115.28}, "sites": [["Al", "2a", 0, 0, 0], ["Al", "2a", 0.3554, 0, 0.0995], ["Se", "2a", 0.5379, 0, 0.2332], ["Se", "2a", 0.8164, 0, 0.8666], ["I", "2a", 0.2909, 0, 0.3707], ["Br", "2a", 0.0629, 0, 0.7584]], "relaxed_in": "r²SCAN+rVV10", "before_relaxation": {"source": "a calculated one from the Open Quantum Materials Database", "space_group": "Cm", "cell": {"a": 15.412, "b": 3.895, "c": 7.455, "beta": 112.42}, "sites": [["Al", "2a", 0, 0, 0], ["Al", "2a", 0.3576, 0, 0.0906], ["Se", "2a", 0.5313, 0, 0.2188], ["Se", "2a", 0.826, 0, 0.8714], ["I", "2a", 0.2866, 0, 0.3393], ["Br", "2a", 0.0648, 0, 0.7727]]}}, "notes_on_the_results": {"notes": ["Through its 3 Se and 1 Br, Al1 shares edges with 2 Al, and corners with 2 Al (Al–Se–Al 105°). Through its 3 Se and 1 I, Al2 shares edges with 2 Al, and corners with 2 Al (Al–Se–Al 105°).", "The strongest bonds, judged by their lengths, form chains, and the shortest contact between those is Se–I at 3.87 Å.", "The formation energy is relative to fcc Al, trigonal Se, solid I₂ and solid Br₂.", "No moments survive from a start with parallel spins.", "The band gap is direct, at Γ. The conduction bands are as low at the zone-boundary point k = (1, 0, 0), to within 0.01 eV. Here k is in the reciprocal axes of the conventional cell."]}, "run_times": {"relaxation_and_ground_state": ["The learned potential PET-MAD, first guess at the structure, which DFT may not use (6 atoms): 15 s on 4 vCPUs (AMD EPYC).", "r²SCAN+rVV10 single point, 2 runs (6 atoms): 5 s (36 k-points) and 8 s (48 k-points, spin-polarised) on 4 vCPUs (AMD EPYC).", "r²SCAN+rVV10 relaxation (6 atoms, 48 k-points, 8 steps): 13 s on 4 vCPUs (AMD EPYC).", "r²SCAN+rVV10 relaxation (6 atoms, 240 k-points, 5 steps): 14 s on 16 vCPUs (Intel Xeon).", "r²SCAN+rVV10 single point with band energies, 2 runs (6 atoms, 48 k-points): 7 s (bands at 12 k-points) and 14 s (bands at 104 k-points) on 4 vCPUs (AMD EPYC).", "r²SCAN+rVV10+SOC single point with band energies, 2 runs (6 atoms, 36 k-points): 4 s (bands at 10 k-points) and 8 s (with a search for the band edges over many further k-points) on 16 vCPUs (AMD EPYC).", "Together these used 11 vCPU-minutes."]}}